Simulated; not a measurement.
{"formula": "ScPd12Bi3", "space_group": "P4/mmm", "property": "plasma frequency and Fermi velocity", "method": {"name": "r²SCAN", "program": "The DFT code and BoltzTraP2 26.3.1", "known_error": "In our tests on 28 metals, its plasma frequencies missed the measured ones by 13% in the median and were mostly too high, most of all in the magnets Fe and FeSn, at 1.7 and 2.6 times the measured."}, "notes": ["BoltzTraP2 interpolated the bands from 1309 irreducible k-points. The sums over the Fermi surface are at 300 K, without spin–orbit coupling. The plasma frequency is Drude's, unscreened. All electrons are taken to have one mean free path λ, which isn't calculated. Correlations that make electrons heavier are left out."], "values": {"plasma_frequency_eV": 2.93, "rms_fermi_velocity_1e5_m_per_s": 3.13, "resistivity_times_mean_free_path_1e-16_ohm_m2": 20.8, "lowest_plasma_frequency_eV": 1.72, "highest_plasma_frequency_eV": 3.38, "resistivity_times_mean_free_path_along_best_axis_1e-16_ohm_m2": 16.1, "resistivity_times_mean_free_path_along_worst_axis_1e-16_ohm_m2": 50.1}, "structure": {"cell": {"a": 4.072, "c": 16.246}, "sites": [["Sc", "1a", 0, 0, 0], ["Pd", "1c", 0.5, 0.5, 0], ["Pd", "1d", 0.5, 0.5, 0.5], ["Pd", "2h", 0.5, 0.5, 0.2487], ["Pd", "4i", 0, 0.5, 0.1185], ["Pd", "4i", 0, 0.5, 0.373], ["Bi", "1b", 0, 0, 0.5], ["Bi", "2g", 0, 0, 0.2439]], "relaxed_in": "r²SCAN", "starting_structure": "a calculated one from the Alexandria database"}, "ground_state": {"method": "r²SCAN", "program": "dft", "energy_above_hull_meV_per_atom": 16, "magnetic_order": "none"}, "notes_on_the_results": {"notes": ["The plasma frequency is 3.38 eV in the ab plane and 1.72 along c, with a root mean square of 2.93. On their own k-mesh, these sums have 0.57 states per eV and atom at the Fermi level.", "The resistivity times λ is 16.1 × 10⁻¹⁶ Ω m² in the ab plane and 50.1 along c, with a harmonic mean of 20.8."]}, "run_times": {"this_property": ["r²SCAN single point with band energies, 10 runs (16 atoms, 196 k-points): from 9 s (bands at 40 k-points) to 51 s (bands at 655 k-points) on 16 vCPUs, summing to 6.1 min.", "BoltzTraP2, band interpolation and Boltzmann transport, 5 runs (16 atoms, 8 bands): from 4 s (40 irreducible k-points) to 16 s (1,309 irreducible k-points) on 4 vCPUs (AMD EPYC), summing to 34 s.", "Together these used 1.7 vCPU-hours."]}}